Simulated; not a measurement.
{"formula": "CsMgAsO4·6H2O", "space_group": "F-43m", "property": "band gap", "method": {"name": "HSE06, without phonons or spin–orbit coupling, but for the values that name the coupling", "program": "dft"}, "values": {"band_gap_eV": 6.16, "gap_type": "indirect", "valence_top_at": "L", "conduction_bottom_at": "Γ", "least_direct_gap_eV": 6.2, "least_direct_gap_at": "Γ", "band_gap_with_spin_orbit_eV": 6.16}, "structure": {"cell": {"a": 10.169}, "sites": [["Cs", "4a", 0, 0, 0], ["Mg", "4c", 0.25, 0.25, 0.25], ["H", "48h", 0.1938, 0.1938, 0.5102], ["As", "4b", 0.5, 0.5, 0.5], ["O", "16e", 0.5961, 0.5961, 0.5961], ["O", "24g", 0.0462, 0.25, 0.25]], "relaxed_in": "r²SCAN", "starting_structure": "a measured one from the Crystallography Open Database"}, "ground_state": {"method": "r²SCAN", "program": "dft", "energy_above_hull_meV_per_atom": 0, "band_gap_eV": 4.98, "magnetic_order": "none"}, "notes_on_the_results": {"notes": ["Spin–orbit coupling doesn't change the gap in r²SCAN on this structure, and so is taken not to change HSE06's."], "on_the_method": {"known_error": "In our tests on 19 crystals other than halides to which it gave over 6 eV, HSE06 missed the measured gap, mostly an edge of absorption, by 0.65 eV on average, and was usually too narrow."}}, "run_times": {"this_property": ["HSE06 single point with band energies (25 atoms, 3×3×3 k-mesh, bands at 3 k-points): 27 s on 16 vCPUs (AMD EPYC).", "r²SCAN+SOC single point with band energies (25 atoms, 4×4×4 k-mesh, with a search for the band edges over many further k-points): 24 s on 16 vCPUs (AMD EPYC).", "Together these used 14 vCPU-minutes.", "Of these, the runs added for a study of the band edges with spin–orbit coupling (methods run: r²SCAN+SOC) used 6.4 vCPU-minutes.", "A calculation may also rest on runs that weren't added for it."]}}